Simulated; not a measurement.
{"formula": "LiTaO3", "space_group": "R3c", "property": "point defect", "of": {"defect": "Ta on Li's site"}, "method": {"name": "r²SCAN supercell at one k-point, searched from several starting structures in PBEsol, corrected for its size, and set against HSE06's band edges, with the energies of the states that are stable or nearly so from a larger supercell of 190 atoms", "program": "VASP 6.6.1, with our DFT code for the band edges and the permittivity, and pydefect 0.10.1 for the correction", "known_error": "This sort of defect wasn't checked systematically, but donors' levels deeper than 0.1 eV were 0.4 eV from measured ones on average, and anion vacancies' 0.6 eV; formation energies were 0.5 eV off for Schottky and Frenkel pairs, nearly all in halides, and a like calculation of neutral oxygen vacancies was 0.8 eV off; those tests had no larger supercell."}, "notes": ["Charges from +4 to +2 were calculated, in a supercell of 80 atoms whose images lie 10.3 Å apart. There, at one mean-value k-point, away from Γ, VASP relaxed eleven defect structures with PBEsol, and then, with r²SCAN, the best at each charge that the defect held. A relaxation stops, often at its first step in the second functional, once it is predicted to gain under 4 meV more in the first or 8 meV in the second, and that gain is counted. One that runs out of steps may have up to 50 meV left. The size correction (after Kumagai and Oba) uses a static permittivity of 33 to 39 by axis.", "Where Ta has a partly filled d or f shell, its levels are less sure, since r²SCAN misplaces such a shell.", "The remaining notes are on the crystal's structure and ground state.", "In a wide-gap oxide of Ti, V, Nb, Ta, Mo or W, the gap in r²SCAN is typically 0 to 15% below the measured edge of absorption, by our tests.", "With spin–orbit coupling a gap in r²SCAN is usually too narrow, so it needn't be nearer the real one than the gap without."], "caution": "Some of these results are doubtful; see the notes after them.", "structure": {"cell": {"a": 5.136, "c": 13.8}, "sites": [["Li", "6a", 0, 0, 0], ["Ta", "6a", 0, 0, 0.2168], ["O", "18b", 0.0471, 0.3437, 0.2856]], "relaxed_in": "r²SCAN", "starting_structure": "a measured one from the Crystallography Open Database"}, "values": {"host_band_gap_eV": 5.38, "stable_charges": [4, 3, 2, 1], "further_charges_may_be_stable": true, "transition_levels": [{"charges": "+4/+3", "above_valence_band_eV": 4.33, "below_conduction_band_eV": 1.06}, {"charges": "+3/+2", "above_valence_band_eV": 4.33, "below_conduction_band_eV": 1.05}, {"charges": "+2/+1", "above_valence_band_eV": null, "below_conduction_band_eV": null}], "formation_energy_with_fermi_level_at_valence_band_top_eV": {"+4": -15.29, "+3": -10.96, "+2": -6.63, "+1": null}, "formation_energy_with_fermi_level_in_mid_gap_eV": -4.52, "growth_for_these_energies": {"favours_the_defect": "most", "chemical_potentials_from_elements_at_0_K_eV": {"Ta": -0.07, "Li": -1.5}, "in_equilibrium_with": ["solid LiTa₄O₈ (structure by analogy)", "solid LiTaO₂ (structure by analogy)"]}, "opposite_growth": {"chemical_potentials_from_elements_at_0_K_eV": {"Ta": -8.5, "Li": -2.93}, "in_equilibrium_with": ["O₂ gas at 1000 K and 1 bar", "solid Li₃TaO₄ from the Materials Project"], "adds_to_formation_energy_eV": 7.01}, "unpaired_electrons": {"+4": 0, "+3": 1, "+2": 0}, "capture_of_a_carrier": {"charge_before": 3, "captures": "hole", "zero_phonon_line_eV": 4.33, "relaxation_energy_eV": 1.05, "mean_phonon_energy_meV": 77, "huang_rhys_factor": 13.7, "classical_barrier_to_nonradiative_capture_eV": 2.54, "emission_peak_if_radiative_eV": 3.27, "emission_width_at_300_K_eV": 0.71}}, "ground_state": {"method": "r²SCAN", "program": "our DFT code", "energy_above_hull_meV_per_atom": 0, "magnetic_order": "none"}, "notes_on_the_results": {"notes": ["Aligned by the mean electrostatic potential, HSE06's valence-band top lies 0.73 eV below r²SCAN's, and its conduction-band bottom 0.31 eV above r²SCAN's, whose gap is 4.35 eV with the supercell's settings. These values leave out spin–orbit coupling, which narrows the ground state's gap by 0.13 eV. Unless it is said below, a deep level stays put while those edges move, so its depth changes by that edge's shift.", "With r²SCAN, VASP also relaxed the states that are stable or nearly so in a larger supercell, of 190 atoms whose images lie 13.7 Å apart, and corrected them likewise. That changed their energies by +0.08 eV at +4, 0.00 eV at +3 and +0.02 eV at +2. The results include those changes, while the structures, the relaxation that follows a capture and any other state's energy are the first cell's. Counting from the valence-band top, the first cell alone gave (+4/+2) at 4.36 eV; (+2/+1) not settled; (+1/0) not settled.", "The level (+2/+1) isn't settled: at a charge of +1, its electron might trap itself in so polar a crystal, and no distortion that would trap it was calculated. It isn't known whether the defect can turn negative.", "At a charge of +4, it has 6 O at 1.93 to 2.09 Å, where Li had 6 O at 2.04 to 2.27 Å. At a charge of +3, with one unpaired electron and 56% of the atoms' spin on one Ta, it has 6 O at 1.99 to 2.11 Å, where Li had 6 O at 2.04 to 2.27 Å. At a charge of +2, it has 6 O at 2.04 to 2.09 Å, where Li had 6 O at 2.04 to 2.27 Å, and lies 0.3 Å off the site.", "At a charge of +3 the defect can capture a hole from the valence-band top, which frees 4.33 eV. The atoms then move, by 2.1 amu^½ Å in mass-weighted distance, and give 1.05 eV to phonons, so the emission peaks at 3.27 eV. Of that relaxation, 0.43 eV is the correction for the cell's size, mostly for the ions' polarisation beyond it. The motion and its forces are only those within the cell. By the forces that set off that motion, the phonons' mean energy is 77 meV, and so the Huang–Rhys factor is 14. That makes the band 0.67 eV wide at half its height in the cold, and 0.71 eV at 300 K. The two states' parabolas cross 2.5 eV up, which is the classical barrier to capture without light. Any error in HSE06's gap passes into these energies. Stiff modes rule the phonons' mean energy, so the Huang–Rhys factor is a lower bound. The hole is taken from its band's edge, though by this method it first traps itself in this crystal, by 0.79 eV, which would lower the zero-phonon line by as much. In our tests in GaN, this method's emission peaks were 0.15 to 0.9 eV too low.", "These further numbers aren't settled. With a calculated band mass of 1.7 free-electron masses, a hydrogen-like model would bind the electron at a charge of +1 by roughly 0.066 eV.", "Whether a charge more negative than +1 is stable isn't known, since that turns on an energy that this method can't give.", "These numbers aren't settled, and are only for information. With the Fermi level at the valence-band top, the formation energy came out at −1.31 eV or less at a charge of +1 and 4.06 eV or less at 0. A bound isn't a run's energy, but that of the next charge with a weakly bound carrier added.", "O₂ is taken as no richer than at 1000 K and 1 bar, and all else is at 0 K. With the Fermi level less than 3.82 eV above the valence-band top its energy is below zero, so it would form until it had pushed the Fermi level back.", "The charge +3 is stable by only 0.01 eV, which is within this method's error, so it may not be stable at all. Only the nearest neighbours are listed, so longer bonds may be left out. In such a compound of Ta, HSE06's gap may be too wide as well as too narrow, and the levels' depths err with it. The edges' error also passes into the formation energies of charged states, and of those with a shallow or localised carrier.", "The remaining notes are on the crystal's structure and ground state.", "Learned potentials relaxed some other structures of this formula and put them higher, and DFT didn't calculate them, so one may still be lower."]}, "run_times": {"this_property": ["Our DFT code, r²SCAN single point (10 atoms, 108 k-points): 4 s on 4 vCPUs (Intel Xeon 6975P-C).", "Our DFT code, HSE06 single point with band energies (10 atoms, 4×4×4 k-mesh, bands at 3 k-points): 14 s on 16 vCPUs (Intel Xeon).", "Our DFT code, r²SCAN single point with band energies (10 atoms, 6×6×6 k-mesh, bands at 4 k-points): 6 s on 4 vCPUs (AMD EPYC 9R45).", "Our DFT code, r²SCAN DFPT Γ-point phonons, permittivity and Born charges with their ground state (10 atoms, 108 k-points, 108-point k-mesh for the density and further k-points of its own for the field's response): 42 s on 4 vCPUs (Intel Xeon Platinum 8259CL).", "pydefect, finite-size charge corrections, 19 runs: 1 to 2 s each on 4 vCPUs (AMD EPYC), summing to 37 s.", "Its runs, timed or not, include those on the perfect crystal, and any on an element, but not those behind its hull of competing phases."]}}